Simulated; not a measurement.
{"formula": "C12H16N2O12", "space_group": "P-1", "property": "effective masses", "method": {"name": "r²SCAN+rVV10 without spin–orbit coupling or phonons, as the bare bands' conductivity masses, averaged over each edge's carriers at 300 K", "program": "The DFT code and BoltzTraP2 26.3.1"}, "notes": ["A carrier's mass is the harmonic mean over directions.", "The distance to the next band is the least at one k-point, among the states within 0.1 eV of the edge.", "A density-of-states mass gives the effective density of states at 300 K, and can lie under the conductivity mass where a band isn't parabolic.", "Values are capped at 50 mₑ. A heavier mass is only rough, and the interpolation's noise can make it far too light.", "Coordinates of k are in the reciprocal axes of the conventional cell.", "The remaining notes are on the crystal's structure and ground state.", "In a crystal of molecules, the gap in r²SCAN+rVV10 was typically 35 to 45% narrower than by G₀W₀ in our tests."], "structure": {"cell": {"a": 4.828, "b": 5.324, "c": 14.305, "alpha": 82.53, "beta": 81.22, "gamma": 87.04}, "sites": [["C", "2i", 0.0686, 0.1248, 0.2145], ["C", "2i", 0.0579, 0.2974, 0.3652], ["C", "2i", 0.2369, 0.3993, 0.4288], ["C", "2i", 0.2581, 0.2113, 0.2785], ["C", "2i", 0.3807, 0.7801, 0.0373], ["C", "2i", 0.4149, 0.121, 0.921], ["H", "2i", 0.0483, 0.8696, 0.5958], ["H", "2i", 0.0653, 0.3599, 0.6884], ["H", "2i", 0.0857, 0.8023, 0.9036], ["H", "2i", 0.2833, 0.6039, 0.0686], ["H", "2i", 0.3819, 0.0448, 0.3042], ["H", "2i", 0.3452, 0.2155, 0.8567], ["H", "2i", 0.4187, 0.5767, 0.7339], ["H", "2i", 0.5103, 0.2849, 0.5119], ["O", "2i", 0.0624, 0.2663, 0.1332], ["O", "2i", 0.075, 0.0614, 0.7587], ["O", "2i", 0.1474, 0.5241, 0.6627], ["O", "2i", 0.2559, 0.6272, 0.4316], ["O", "2i", 0.3731, 0.2184, 0.4749], ["O", "2i", 0.4277, 0.4077, 0.23], ["N", "2i", 0.2977, 0.9022, 0.9583]], "relaxed_in": "r²SCAN+rVV10", "starting_structure": "a measured one from the Crystallography Open Database"}, "values": {"electron_mass_mₑ": 5.9, "electron_masses_by_direction_mₑ": {"along a": 2.1, "at 2° from b": 29, "normal to the ab plane": "over 50"}, "electron_density_of_states_mass_mₑ": 7.3, "effective_density_of_conduction_states_at_300_K_per_cm3": 5e+20, "conduction_bottom_at": "zone-boundary point k = (0.5, 0, 0.5)", "distance_to_the_next_conduction_band_eV": 1.05, "hole_mass_mₑ": 45, "hole_masses_by_direction_mₑ": {"at 18° from a": 24, "at 11° from [1−1−1]": 46, "at 14° from the normal to the ac plane": "over 50"}, "hole_density_of_states_mass_mₑ": 21, "effective_density_of_valence_states_at_300_K_per_cm3": 2.5e+21, "valence_top_at": "near k = (0.17, 0.03, −0.42)", "distance_to_the_next_valence_band_eV": 0.05}, "ground_state": {"method": "r²SCAN+rVV10", "program": "dft", "energy_above_hull_meV_per_atom": 190, "magnetic_order": "none"}, "notes_on_the_results": {"notes": ["Electrons, whose edge lies at the zone-boundary point k = (0.5, 0, 0.5): 2.12 mₑ along a, 28.7 at 2° from b and 16000 normal to the ab plane, with a harmonic mean of 5.93. Their density-of-states mass, with all bands and valleys, is 7.30 mₑ. At the edge's own wavevector, the next band lies 1.62 eV higher. Among the states within 0.1 eV of the edge, that vertical distance falls to about 1.05 eV.", "Holes, whose edge lies at a point near k = (0.17, 0.03, −0.42): 23.8 mₑ at 18° from a, 45.8 at 11° from [1−1−1] and 420 at 14° from the normal to the ac plane, with a harmonic mean of 45.3. Their density-of-states mass, with all bands and valleys, is 21.3 mₑ. At the edge's own wavevector, the next band lies 0.11 eV lower. Among the states within 0.1 eV of the edge, that vertical distance falls to about 0.05 eV.", "The remaining notes are on the crystal's structure and ground state.", "Its volume ends 7% smaller than in the measured structure from which it began. The calculation leaves out thermal and zero-point expansion."], "on_the_method": {"known_error": "We have no test on crystals of molecules or on bands as narrow as its electrons' and holes', whose masses depend strongly on the functional, and whose real carriers often hop as small polarons."}}, "run_times": {"this_property": ["r²SCAN+rVV10 single point with band energies, 5 runs (42 atoms, 32 k-points): from 6 s (bands at 1 k-point) to 24 s (bands at 320 k-points) on 16 vCPUs (AMD EPYC), summing to 86 s.", "BoltzTraP2, band interpolation and Boltzmann transport (42 atoms, 4 bands, 338 irreducible k-points): 3 s on 4 vCPUs (AMD EPYC).", "Together these used 23 vCPU-minutes."]}}